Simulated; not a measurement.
{"material": "Pd₂Ga on AlGaN₂(0001)", "family": "contacts to nitride semiconductors", "design": {"semiconductor": "AlGaN2", "face": "(0001)", "contact": "Pd2Ga"}, "name": "Pd₂Ga on AlGaN₂(0001)", "semiconductor": "AlGaN2", "semiconductor_face": "(0001)", "contact": "Pd2Ga", "contact_structure": "relaxed from COD 8102983", "contact_space_group": "Pnma", "spin": "none, so any magnetic order is left out", "terminating_element": null, "segregated_element": null, "method": "Periodic cells of alternating semiconductor and contact, each with two interfaces and its own orientation of the contact, which takes the strain. The learned potential PET-MAD chose each cell's endings and arrangement. Our DFT code then relaxed all but the semiconductor's middle in r²SCAN (PAW, 480 eV). A barrier joins r²SCAN's Fermi level to the bulk's HSE06 band edges through the electrostatic potential in that middle, with spin–orbit coupling in the valence edge. It is the named face's, and the interface energy is the mean of that face's and the opposite one's. The interface energy is against the bulk semiconductor and the strained contact, whose strain energy is the learned potential's, at the chemical potentials given, which are in the middle of any range that is left free, and against the pure element for any added atoms. That with no reservoir has each cell at the potentials that favour it least, of those that the two crystals allow with the difference between the two mixed elements held as given. A relaxation has settled once its forces are under 0.12 eV/Å and the next step promises under 0.03 eV, or once they are under 0.35 eV/Å and two steps have gained under 0.03 eV.", "check_against_measurements": {"summary": "This method failed its comparison with measurements on such contacts. Against published electron barriers of 13 contacts on GaN and AlN, it was 1.16 eV off (root mean square), though studies of n-type and p-type layers differ by more than that among themselves. Within one study, the difference between two contacts was 1.00 eV off, which is worse than the 0.42 eV of predicting none. AlGaN₂, BN, most compounds and interface energies are unchecked. That comparison came before the search was made to favour stoichiometric faces, and a rerun of most of its cases was still worse than predicting none. The calculated gaps of GaN and AlN are 3.15 and 5.61 eV, against a measured 3.43 (Liu et al., MRS Proceedings) and 6.02 (Physical Review B 82, 075208, 2010). So these values are this method's, and aren't known to be a real contact's.", "properties": {}}, "notes": ["with one cell, the barrier is that of the arrangement found, and another search could give a different one", "across this face the ordered alloy is a stack of pure planes, and each face is tried with only three of its four endings, so which parent compound's layer the contact meets, and a surplus of up to a plane, needn't be a preference", "on this polar face the barrier is rough, as the potential's slope in the semiconductor's middle is followed in a straight line to the face", "every interface is clean and at 0 K; the search lets the outer 3 to 4 Å of each crystal mix, which for a reactive metal can take up most or all of the contact, as that may be only 11 Å thick", "the search is short and can miss the lowest arrangement, and the barriers have no image lowering or band bending", "the k-mesh is shifted to leave out the zone's centre, so states at a band's very edge aren't sampled; a negative barrier means that the Fermi level lies in the band, and its size is rough", "VASP supplied the band edges' small steps from the k-mesh to the true extrema, and the spin–orbit shift", "the two mixed elements' chemical potentials differ as the energies of formation of AlN and GaN do, or as nearly as the contact allows", "in choosing the cells, any more or less N than a stoichiometric face has was priced at whichever end of the semiconductor's range of chemical potentials favours it least", "AlGaN₂ is an ordered crystal, which stands for the alloy with equal parts", "the search could add or remove outer atoms, so the element that meets the contact needn't be the one that usually ends this face"], "electron_barrier_eV": 1.9, "hole_barrier_eV": 2.28, "hse06_band_gap_eV": 4.18, "interface_energy_J_per_m2": 1.62, "interface_energy_with_no_reservoir_J_per_m2": 1.85, "values_are": "means over the cells", "cells_without_a_result": 0, "barrier_standard_error_eV": 0.27, "barrier_standard_error_is": "from the 0.27 eV by which such a contact's cells usually scatter", "chemical_potentials_against_the_elements_eV": {"Al": -2.6, "Ga": -0.65, "N": -0.65, "Pd": -0.66}, "cells": [{"contact_face": "(001)", "contact_strains_percent": [3.5, -1.7], "area_angstrom2": 68.5, "formula": "Al32Ga70N72Pd54", "electron_barrier_eV": 1.9, "hole_barrier_eV": 2.28, "interface_energy_J_per_m2": 1.62, "rough_electron_barrier_at_the_opposite_face_eV": 2.02, "k_mesh": [6, 2, 1], "largest_force_eV_per_angstrom": 0.088, "relaxation_settled": true, "thickest_mixed_layer_angstrom": 0.0, "contact_atoms": 84, "contact_atoms_over_3.6_angstrom_from_the_semiconductors": 66, "structure_from_the_learned_potential": {"lattice_angstrom": [[0.0, 5.448, 0.0], [-12.582, 0.0, 0.0], [-2.126, 1.741, 41.724]], "species": ["Pd", "Pd", "Pd", "Pd", "Pd", "Pd", "Pd", "Ga", "Pd", "Pd", "Ga", "Ga", "Ga", "Ga", "Ga", "N", "N", "N", "N", "N", "N", "N", "N", "Ga", "Ga", "Ga", "Ga", "Ga", "Ga", "Ga", "Ga", "N", "N", "N", "N", "N", "N", "N", "N", "Al", "Al", "Al", "Al", "Al", "Al", "Al", "Al", "N", "N", "N", "N", "N", "N", "N", "N", "Ga", "Ga", "Ga", "Ga", "Ga", "Ga", "Ga", "Ga", "N", "N", "N", "N", "N", "N", "N", "N", "Al", "Al", "Al", "Al", "Al", "Al", "Al", "Al", "N", "N", "N", "N", "N", "N", "N", "N", "Ga", "Ga", "Ga", "Ga", "Ga", "Ga", "Ga", "Ga", "N", "N", "N", "N", "N", "N", "N", "N", "Al", "Al", "Al", "Al", "Al", "Al", "Al", "Al", "N", "N", "N", "N", "N", "N", "N", "N", "Ga", "Ga", "Ga", "Ga", "Ga", "Ga", "Ga", "Ga", "N", "N", "N", "N", "N", "N", "N", "N", "Al", "Al", "Al", "Al", "Al", "Al", "Al", "Al", "N", "N", "N", "N", "N", "N", "N", "N", "Ga", "Ga", "Ga", "Ga", "Ga", "Ga", "Ga", "Ga", "Pd", "Pd", "Pd", "Ga", "Ga", "Ga", "Pd", "Pd", "Pd", "Pd", "Pd", "Pd", "Ga", "Ga", "Ga", "Pd", "Pd", "Pd", "Pd", "Pd", "Pd", "Ga", "Ga", "Ga", "Pd", "Pd", "Pd", "Pd", "Pd", "Pd", "Ga", "Ga", "Ga", "Pd", "Pd", "Pd", "Pd", "Pd", "Pd", "Ga", "Ga", "Ga", "Pd", "Pd", "Pd", "Pd", "Pd", "Pd", "Ga", "Ga", "Ga", "Pd", "Pd", "Pd", "Pd", "Pd", "Pd", "Ga", "Ga", "Ga", "Pd", "Pd", "Pd", "Pd", "Pd", "Pd", "Ga", "Ga", "Ga"], "cartesian_positions_angstrom": [[0.002, 1.472, -14.656], [-8.68, 1.525, -14.465], [-3.901, 1.528, -14.468], [0.003, 4.221, -14.059], [-8.257, 4.331, -14.072], [-4.329, 4.334, -14.073], [-6.29, 2.35, -13.445], [-6.293, 5.317, -12.695], [-10.834, 2.449, -12.666], [-1.75, 2.455, -12.666], [-2.862, 0.121, -12.516], [-9.722, 0.117, -12.516], [-12.584, 0.481, -12.34], [-4.192, 2.752, -12.264], [-8.389, 2.752, -12.264], [-6.292, 5.419, -10.665], [-3.13, 0.006, -10.554], [-9.453, 0.006, -10.554], [-0.001, 0.048, -10.472], [-1.576, 2.72, -10.489], [-11.006, 2.721, -10.489], [-7.908, 2.707, -10.436], [-4.675, 2.707, -10.438], [-6.291, 1.786, -9.927], [-1.565, 4.522, -9.876], [-11.018, 4.523, -9.876], [-4.714, 4.563, -9.886], [-7.868, 4.563, -9.885], [0.0, 1.874, -9.814], [-3.082, 1.794, -9.784], [-9.5, 1.793, -9.783], [-6.291, 1.805, -7.951], [-7.861, 4.548, -7.929], [-4.721, 4.548, -7.93], [-11.008, 4.54, -7.906], [-1.574, 4.54, -7.906], [0.0, 1.825, -7.865], [-3.141, 1.805, -7.859], [-9.44, 1.805, -7.858], [-4.726, 2.722, -7.339], [-7.856, 2.722, -7.338], [-0.0, 0.002, -7.32], [-6.291, 0.004, -7.329], [-1.569, 2.73, -7.297], [-11.013, 2.73, -7.297], [-3.142, 5.438, -7.307], [-9.44, 5.438, -7.307], [-9.434, -0.004, -5.425], [-11.008, 2.727, -5.415], [-6.292, 5.45, -5.44], [-7.858, 2.726, -5.445], [-3.151, 5.443, -5.425], [-4.726, 2.727, -5.445], [-0.001, -0.0, -5.43], [-1.577, 2.727, -5.416], [-11.011, 4.543, -4.753], [-12.583, 1.816, -4.756], [-7.862, 4.538, -4.759], [-9.432, 1.818, -4.762], [-4.722, 4.538, -4.759], [-6.291, 1.818, -4.761], [-1.573, 4.543, -4.753], [-3.152, 1.817, -4.762], [-11.009, 4.54, -2.798], [-12.582, 1.816, -2.798], [-7.864, 4.54, -2.798], [-9.436, 1.816, -2.798], [-4.718, 4.54, -2.798], [-6.291, 1.816, -2.798], [-1.573, 4.54, -2.798], [-3.145, 1.816, -2.798], [-9.436, 0.0, -2.226], [-11.009, 2.724, -2.226], [-6.291, 5.448, -2.226], [-7.864, 2.724, -2.226], [-3.145, 5.448, -2.226], [-4.718, 2.724, -2.226], [0.0, 0.0, -2.226], [-1.573, 2.724, -2.226], [-9.436, 0.0, -0.334], [-11.009, 2.724, -0.334], [-6.291, 5.448, -0.334], [-7.864, 2.724, -0.334], [-3.145, 5.448, -0.334], [-4.718, 2.724, -0.334], [0.0, 0.0, -0.334], [-1.573, 2.724, -0.334], [-11.009, 4.54, 0.334], [-12.582, 1.816, 0.334], [-7.864, 4.54, 0.334], [-9.436, 1.816, 0.334], [-4.718, 4.54, 0.334], [-6.291, 1.816, 0.334], [-1.573, 4.54, 0.334], [-3.145, 1.816, 0.334], [-11.009, 4.54, 2.3], [-12.582, 1.816, 2.3], [-7.864, 4.54, 2.3], [-9.436, 1.816, 2.3], [-4.718, 4.54, 2.3], [-6.291, 1.816, 2.3], [-1.573, 4.54, 2.3], [-3.145, 1.816, 2.3], [-9.436, 0.0, 2.872], [-11.009, 2.724, 2.872], [-6.291, 5.448, 2.872], [-7.864, 2.724, 2.872], [-3.145, 5.448, 2.872], [-4.718, 2.724, 2.872], [0.0, 0.0, 2.872], [-1.573, 2.724, 2.872], [-9.433, 0.003, 4.771], [-11.008, 2.723, 4.769], [-6.292, 5.452, 4.773], [-7.862, 2.721, 4.776], [-3.15, 5.451, 4.772], [-4.722, 2.722, 4.776], [-0.001, 0.002, 4.771], [-1.576, 2.722, 4.77], [-11.006, 4.541, 5.414], [-12.582, 1.821, 5.421], [-7.861, 4.539, 5.422], [-9.436, 1.818, 5.43], [-4.722, 4.539, 5.422], [-6.292, 1.815, 5.441], [-1.577, 4.54, 5.414], [-3.147, 1.818, 5.431], [-11.003, 4.541, 7.378], [-1.579, 4.54, 7.378], [-7.857, 4.537, 7.388], [-4.724, 4.537, 7.389], [-12.581, 1.825, 7.397], [-9.437, 1.819, 7.412], [-3.144, 1.818, 7.414], [-6.292, 1.814, 7.437], [-0.0, 5.446, 7.915], [-11.012, 2.736, 7.952], [-1.569, 2.736, 7.952], [-9.428, 5.438, 7.943], [-3.154, 5.437, 7.945], [-7.872, 2.738, 7.968], [-4.712, 2.737, 7.967], [-6.291, 5.429, 7.972], [-0.002, 5.441, 9.798], [-9.417, 5.422, 9.836], [-3.167, 5.418, 9.839], [-11.021, 2.748, 9.88], [-1.561, 2.746, 9.881], [-7.881, 2.738, 9.894], [-4.706, 2.737, 9.892], [-6.292, 5.399, 9.879], [-6.294, 1.811, 10.41], [-3.127, 1.793, 10.475], [-9.46, 1.793, 10.482], [-12.58, 1.779, 10.497], [-11.027, 4.56, 10.534], [-1.555, 4.557, 10.539], [-7.893, 4.535, 10.686], [-4.696, 4.534, 10.688], [-6.309, 0.394, 12.485], [-10.559, 0.61, 12.519], [-2.062, 0.605, 12.518], [-8.378, 1.79, 13.105], [-4.244, 1.796, 13.097], [-0.021, 1.881, 13.211], [-0.02, 4.373, 13.302], [-8.459, 4.336, 13.287], [-4.165, 4.334, 13.288], [-6.314, 2.589, 14.355], [-2.141, 2.618, 14.444], [-10.486, 2.618, 14.454], [-6.316, 5.048, 14.83], [-10.515, 5.067, 14.839], [-2.103, 5.065, 14.835], [-4.209, 0.963, 15.54], [-8.419, 0.971, 15.558], [-0.021, 0.967, 15.573], [-0.02, 3.701, 16.168], [-4.237, 3.698, 16.141], [-8.394, 3.704, 16.145], [-2.125, 2.383, 16.97], [-6.319, 2.38, 16.938], [-10.494, 2.388, 16.988], [-2.126, 5.284, 17.315], [-6.314, 5.295, 17.313], [-10.499, 5.285, 17.325], [-0.021, 1.661, 18.314], [-4.225, 1.66, 18.299], [-8.405, 1.663, 18.333], [-0.02, 4.546, 18.615], [-4.221, 4.544, 18.608], [-8.403, 4.538, 18.606], [-2.124, 3.251, 19.408], [-6.311, 3.25, 19.415], [-10.504, 3.253, 19.435], [-2.122, 0.531, 20.037], [-6.319, 0.537, 20.046], [-10.503, 0.539, 20.051], [-0.015, 1.825, 20.843], [-4.226, 1.827, 20.833], [-8.411, 1.812, 20.898], [-0.009, 4.366, 21.143], [-4.235, 4.366, 21.14], [-8.41, 4.384, 21.137], [-2.122, 2.548, 22.146], [-6.316, 2.545, 22.206], [-10.509, 2.544, 22.214], [-2.122, 5.087, 22.427], [-6.331, 5.121, 22.459], [-10.491, 5.12, 22.46], [-0.046, 0.936, 23.251], [-4.2, 0.936, 23.244], [-8.412, 0.982, 23.418], [-0.053, 3.649, 23.908], [-4.194, 3.649, 23.905], [-8.412, 3.7, 23.847], [-2.124, 2.333, 24.66], [-6.305, 2.412, 24.756], [-10.523, 2.413, 24.761], [-2.124, 5.256, 24.938], [-6.193, 5.273, 24.974], [-10.63, 5.272, 24.976], [-0.06, 1.638, 26.031], [-4.189, 1.639, 26.03], [-8.417, 2.071, 26.181], [-0.128, 4.612, 26.434], [-4.118, 4.612, 26.434], [-8.409, 4.956, 26.011]]}, "structure_relaxed_in_r2scan": {"lattice_angstrom": [[0.0, 5.448, 0.0], [-12.582, 0.0, 0.0], [-2.12, 1.763, 41.675]], "species": ["Pd", "Pd", "Pd", "Pd", "Pd", "Pd", "Pd", "Ga", "Pd", "Pd", "Ga", "Ga", "Ga", "Ga", "Ga", "N", "N", "N", "N", "N", "N", "N", "N", "Ga", "Ga", "Ga", "Ga", "Ga", "Ga", "Ga", "Ga", "N", "N", "N", "N", "N", "N", "N", "N", "Al", "Al", "Al", "Al", "Al", "Al", "Al", "Al", "N", "N", "N", "N", "N", "N", "N", "N", "Ga", "Ga", "Ga", "Ga", "Ga", "Ga", "Ga", "Ga", "N", "N", "N", "N", "N", "N", "N", "N", "Al", "Al", "Al", "Al", "Al", "Al", "Al", "Al", "N", "N", "N", "N", "N", "N", "N", "N", "Ga", "Ga", "Ga", "Ga", "Ga", "Ga", "Ga", "Ga", "N", "N", "N", "N", "N", "N", "N", "N", "Al", "Al", "Al", "Al", "Al", "Al", "Al", "Al", "N", "N", "N", "N", "N", "N", "N", "N", "Ga", "Ga", "Ga", "Ga", "Ga", "Ga", "Ga", "Ga", "N", "N", "N", "N", "N", "N", "N", "N", "Al", "Al", "Al", "Al", "Al", "Al", "Al", "Al", "N", "N", "N", "N", "N", "N", "N", "N", "Ga", "Ga", "Ga", "Ga", "Ga", "Ga", "Ga", "Ga", "Pd", "Pd", "Pd", "Ga", "Ga", "Ga", "Pd", "Pd", "Pd", "Pd", "Pd", "Pd", "Ga", "Ga", "Ga", "Pd", "Pd", "Pd", "Pd", "Pd", "Pd", "Ga", "Ga", "Ga", "Pd", "Pd", "Pd", "Pd", "Pd", "Pd", "Ga", "Ga", "Ga", "Pd", "Pd", "Pd", "Pd", "Pd", "Pd", "Ga", "Ga", "Ga", "Pd", "Pd", "Pd", "Pd", "Pd", "Pd", "Ga", "Ga", "Ga", "Pd", "Pd", "Pd", "Pd", "Pd", "Pd", "Ga", "Ga", "Ga", "Pd", "Pd", "Pd", "Pd", "Pd", "Pd", "Ga", "Ga", "Ga"], "cartesian_positions_angstrom": [[-0.001, 1.472, -14.654], [-8.671, 1.517, -14.434], [-3.912, 1.516, -14.437], [-0.0, 4.219, -14.019], [-8.257, 4.325, -14.054], [-4.323, 4.321, -14.055], [-6.291, 2.337, -13.416], [-6.292, 5.29, -12.716], [-10.829, 2.458, -12.659], [-1.755, 2.463, -12.66], [-2.836, 0.111, -12.522], [-9.74, 0.11, -12.517], [-12.582, 0.516, -12.338], [-4.194, 2.747, -12.251], [-8.39, 2.754, -12.25], [-6.29, 5.419, -10.661], [-3.126, 0.009, -10.542], [-9.455, 0.009, -10.538], [0.0, 0.048, -10.462], [-1.575, 2.723, -10.46], [-11.006, 2.723, -10.46], [-7.914, 2.711, -10.415], [-4.668, 2.711, -10.416], [-6.291, 1.786, -9.941], [-1.564, 4.526, -9.875], [-11.018, 4.526, -9.874], [-4.714, 4.568, -9.893], [-7.867, 4.568, -9.892], [-0.0, 1.875, -9.813], [-3.079, 1.792, -9.782], [-9.502, 1.792, -9.781], [-6.291, 1.806, -7.946], [-7.86, 4.551, -7.919], [-4.721, 4.551, -7.919], [-11.008, 4.543, -7.887], [-1.573, 4.543, -7.888], [0.0, 1.825, -7.846], [-3.14, 1.805, -7.843], [-9.442, 1.806, -7.842], [-4.726, 2.723, -7.346], [-7.855, 2.723, -7.345], [0.0, 0.004, -7.315], [-6.29, 0.007, -7.332], [-1.569, 2.732, -7.298], [-11.012, 2.731, -7.297], [-3.144, 5.439, -7.306], [-9.438, 5.439, -7.306], [-9.432, -0.006, -5.414], [-11.007, 2.727, -5.406], [-6.291, 5.451, -5.434], [-7.856, 2.727, -5.44], [-3.149, 5.442, -5.414], [-4.725, 2.727, -5.44], [0.0, -0.001, -5.416], [-1.575, 2.727, -5.406], [-11.009, 4.542, -4.755], [-12.582, 1.816, -4.759], [-7.859, 4.537, -4.763], [-9.429, 1.817, -4.767], [-4.722, 4.537, -4.763], [-6.291, 1.817, -4.766], [-1.572, 4.542, -4.756], [-3.152, 1.817, -4.767], [-11.009, 4.54, -2.798], [-12.582, 1.816, -2.798], [-7.864, 4.54, -2.798], [-9.436, 1.816, -2.798], [-4.718, 4.54, -2.798], [-6.291, 1.816, -2.798], [-1.573, 4.54, -2.798], [-3.145, 1.816, -2.798], [-9.436, 0.0, -2.226], [-11.009, 2.724, -2.226], [-6.291, 5.448, -2.226], [-7.864, 2.724, -2.226], [-3.145, 5.448, -2.226], [-4.718, 2.724, -2.226], [0.0, 0.0, -2.226], [-1.573, 2.724, -2.226], [-9.436, 0.0, -0.334], [-11.009, 2.724, -0.334], [-6.291, 5.448, -0.334], [-7.864, 2.724, -0.334], [-3.145, 5.448, -0.334], [-4.718, 2.724, -0.334], [0.0, 0.0, -0.334], [-1.573, 2.724, -0.334], [-11.009, 4.54, 0.334], [-12.582, 1.816, 0.334], [-7.864, 4.54, 0.334], [-9.436, 1.816, 0.334], [-4.718, 4.54, 0.334], [-6.291, 1.816, 0.334], [-1.573, 4.54, 0.334], [-3.145, 1.816, 0.334], [-11.009, 4.54, 2.3], [-12.582, 1.816, 2.3], [-7.864, 4.54, 2.3], [-9.436, 1.816, 2.3], [-4.718, 4.54, 2.3], [-6.291, 1.816, 2.3], [-1.573, 4.54, 2.3], [-3.145, 1.816, 2.3], [-9.436, 0.0, 2.872], [-11.009, 2.724, 2.872], [-6.291, 5.448, 2.872], [-7.864, 2.724, 2.872], [-3.145, 5.448, 2.872], [-4.718, 2.724, 2.872], [0.0, 0.0, 2.872], [-1.573, 2.724, 2.872], [-9.434, 0.0, 4.765], [-11.008, 2.719, 4.761], [-6.291, 5.45, 4.766], [-7.862, 2.719, 4.768], [-3.15, 5.448, 4.766], [-4.722, 2.719, 4.769], [-0.001, -0.0, 4.763], [-1.575, 2.72, 4.762], [-11.007, 4.536, 5.42], [-12.582, 1.818, 5.428], [-7.86, 4.536, 5.427], [-9.437, 1.816, 5.435], [-4.723, 4.537, 5.428], [-6.292, 1.813, 5.447], [-1.576, 4.535, 5.42], [-3.147, 1.816, 5.436], [-11.007, 4.532, 7.371], [-1.579, 4.532, 7.372], [-7.858, 4.532, 7.383], [-4.727, 4.533, 7.384], [-12.583, 1.818, 7.388], [-9.44, 1.816, 7.4], [-3.145, 1.816, 7.402], [-6.293, 1.809, 7.423], [-0.002, 5.44, 7.93], [-11.016, 2.727, 7.976], [-1.569, 2.726, 7.977], [-9.432, 5.434, 7.951], [-3.152, 5.434, 7.954], [-7.873, 2.73, 7.985], [-4.713, 2.731, 7.985], [-6.293, 5.426, 7.988], [-0.003, 5.426, 9.798], [-9.419, 5.408, 9.823], [-3.166, 5.407, 9.829], [-11.026, 2.731, 9.886], [-1.56, 2.728, 9.888], [-7.882, 2.728, 9.896], [-4.707, 2.729, 9.895], [-6.294, 5.394, 9.888], [-6.294, 1.811, 10.442], [-3.132, 1.778, 10.518], [-9.459, 1.774, 10.521], [-12.582, 1.754, 10.563], [-11.026, 4.545, 10.559], [-1.556, 4.542, 10.561], [-7.902, 4.529, 10.704], [-4.689, 4.529, 10.706], [-6.312, 0.419, 12.492], [-10.569, 0.611, 12.516], [-2.058, 0.601, 12.514], [-8.395, 1.804, 13.115], [-4.233, 1.803, 13.105], [-0.023, 1.906, 13.216], [-0.022, 4.396, 13.31], [-8.467, 4.343, 13.258], [-4.163, 4.339, 13.26], [-6.312, 2.605, 14.322], [-2.138, 2.629, 14.435], [-10.492, 2.631, 14.449], [-6.318, 5.034, 14.823], [-10.512, 5.077, 14.832], [-2.114, 5.068, 14.826], [-4.212, 0.987, 15.52], [-8.417, 0.992, 15.53], [-0.026, 0.984, 15.563], [-0.022, 3.704, 16.154], [-4.238, 3.713, 16.128], [-8.394, 3.718, 16.129], [-2.131, 2.376, 16.964], [-6.32, 2.381, 16.916], [-10.496, 2.381, 16.983], [-2.125, 5.295, 17.289], [-6.317, 5.329, 17.286], [-10.504, 5.295, 17.302], [-0.022, 1.65, 18.314], [-4.225, 1.668, 18.298], [-8.409, 1.676, 18.318], [-0.023, 4.563, 18.593], [-4.229, 4.575, 18.589], [-8.403, 4.578, 18.596], [-2.125, 3.27, 19.372], [-6.316, 3.276, 19.375], [-10.506, 3.274, 19.408], [-2.128, 0.549, 20.034], [-6.329, 0.563, 20.041], [-10.494, 0.559, 20.046], [-0.008, 1.836, 20.842], [-4.237, 1.838, 20.833], [-8.412, 1.839, 20.883], [-0.014, 4.361, 21.114], [-4.235, 4.36, 21.114], [-8.41, 4.377, 21.124], [-2.124, 2.55, 22.124], [-6.316, 2.576, 22.2], [-10.508, 2.561, 22.212], [-2.125, 5.076, 22.404], [-6.33, 5.123, 22.415], [-10.495, 5.114, 22.42], [-0.043, 0.93, 23.237], [-4.208, 0.931, 23.236], [-8.407, 0.975, 23.379], [-0.066, 3.646, 23.888], [-4.175, 3.646, 23.893], [-8.415, 3.696, 23.845], [-2.121, 2.317, 24.627], [-6.29, 2.373, 24.734], [-10.533, 2.38, 24.744], [-2.121, 5.272, 24.933], [-6.19, 5.243, 24.945], [-10.637, 5.256, 24.946], [-0.058, 1.636, 26.014], [-4.186, 1.633, 26.016], [-8.409, 2.084, 26.159], [-0.119, 4.619, 26.401], [-4.122, 4.618, 26.402], [-8.415, 4.981, 25.974]]}}], "notes_on_the_results": {"notes": ["the search could add or remove atoms at the chemical potentials given, as if from a reservoir, and the interface energy includes what that gained; had the two crystals been their only source, with pure elements left over or the alloy's proportions shifted, the same cells would give 1.85 J/m², or less if those elements reacted in turn"]}, "run_times": ["structure search with the learned potential PET-MAD (228 atoms): 1,215 s on 16 vCPUs (AMD EPYC).", "r²SCAN relaxation in our DFT code (228 atoms): 1,399 s on 16 vCPUs (AMD EPYC).", "r²SCAN single point in our DFT code (228 atoms): 506 s on 60 vCPUs (Intel Xeon)."]}